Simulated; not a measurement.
{"formula": "Na5Ca2Fe3(PO4)6", "space_group": "P1", "property": "orbital make-up of the electronic states", "method": {"name": "r²SCAN+U (U = 2.5 eV on Fe), with Löwdin's projections of the states", "program": "our DFT code", "known_error": "In our tests on eleven compounds of Cr to Ni, VASP's U, which acts on other orbitals than our DFT code's, gave the d states 1 to 9 points more of the valence edge, in one made the lowest empty state another band's, and moved the d states' centre up by up to 0.4 eV and the anion's p down by up to 0.6 in the five where those were compared, while another choice of orbitals often changes a share by 10 to 60% of itself."}, "notes": ["Our DFT code projects the states on free atoms' orbitals, made orthogonal by Löwdin's method, and our own script averages over energy, so counts and shares are approximate.", "A shell's centre is the mean energy of the middle 80% of its filled states, over all its element's atoms, and its marks are the means around their 10% and 90% points. Its count includes its share of the bonds, so a formally empty shell has one too.", "What a shell has below the lowest energy that is counted, as in the 2s bands of N, O and F, is left out, so its count can be short.", "Energies are from the valence-band top, and states are counted down to −12 eV. A shell may have gaps between its marks, so its centre is a mean and needn't be a level. Weight in a distant band can pull a mark far out, and the centre too.", "The U lowers the filled states of the shell that it acts on and raises the empty ones, so these figures depend on its size.", "The shares of the highest filled and the lowest empty state are means over any states that are degenerate with them. Those within 0.3 eV can differ, since a flatter band nearby can outweigh that state.", "The rest of the states lies in shells that aren't named, such as most elements' outer s, or in no orbital, as between the atoms. Most metals' empty p shells aren't projected on, so their neighbours' counts and shares take in part of that weight.", "The empty d shell of Ca is projected on for the shares, and not for the counts.", "The d shell of Ca is wide enough to take in part of the neighbours' states, so its weight in the filled states can be too high.", "The remaining notes are on the crystal's structure and ground state.", "In our tests on oxides, the gap in r²SCAN with a U missed measured ones by 0.5 eV on average, and was about as often too wide as too narrow.", "r²SCAN+U can choose the wrong magnetic order, or give one to a crystal that really has none."], "values": {"filled_shells": {"Fe 3d": {"electrons_per_atom": 5.6, "centre_eV": -5.8, "lower_mark_eV": -7.6, "upper_mark_eV": -2.0}, "P 3p": {"electrons_per_atom": 1.0, "centre_eV": -4.83, "lower_mark_eV": -6.5, "upper_mark_eV": -2.6}, "O 2p": {"electrons_per_atom": 5.1, "centre_eV": -2.61, "lower_mark_eV": -6.1, "upper_mark_eV": -0.4}}, "shares_within_0.3_eV_of_the_valence_band_top_percent": {"O 2p": 95, "Fe 3d": 3, "Ca 3d": 1, "the rest": 2}, "shares_within_0.3_eV_of_the_conduction_band_bottom_percent": {"Fe 3d": 90, "O 2p": 8, "the rest": 1}, "shares_of_the_highest_filled_state_percent": {"O 2p": 93, "Fe 3d": 5, "the rest": 2}, "shares_of_the_lowest_empty_state_percent": {"Fe 3d": 92, "O 2p": 6, "P 3p": 1, "the rest": 1}}, "structure": {"cell": {"a": 6.467, "b": 8.693, "c": 8.999, "alpha": 91.2, "beta": 107.44, "gamma": 106.44}, "sites": [["Na", "1a", 0, 0, 0], ["Na", "1a", 0.0508, 0.7074, 0.2917], ["Na", "1a", 0.2684, 0.4687, 0.5095], ["Na", "1a", 0.509, 0.9563, 0.0363], ["Na", "1a", 0.7923, 0.4905, 0.5044], ["Ca", "1a", 0.5255, 0.2546, 0.7498], ["Ca", "1a", 0.5762, 0.8663, 0.6329], ["Fe", "1a", 0.1097, 0.5835, 0.9452], ["Fe", "1a", 0.4037, 0.3472, 0.0827], ["Fe", "1a", 0.9081, 0.0293, 0.4075], ["P", "1a", 0.0118, 0.2454, 0.7412], ["P", "1a", 0.1363, 0.8396, 0.6847], ["P", "1a", 0.4089, 0.1187, 0.3683], ["P", "1a", 0.5179, 0.6871, 0.2722], ["P", "1a", 0.6298, 0.6269, 0.8922], ["P", "1a", 0.8994, 0.3108, 0.1619], ["O", "1a", 0.053, 0.2246, 0.5821], ["O", "1a", 0.0828, 0.3701, 0.0768], ["O", "1a", 0.1068, 0.7816, 0.8422], ["O", "1a", 0.1566, 0.705, 0.5842], ["O", "1a", 0.1918, -0.0046, 0.3828], ["O", "1a", 0.2239, 0.2268, 0.8683], ["O", "1a", 0.3183, 0.7173, 0.1416], ["O", "1a", 0.3533, 0.9837, 0.7293], ["O", "1a", 0.3623, 0.1509, 0.1934], ["O", "1a", 0.4245, 0.5421, 0.9498], ["O", "1a", 0.4742, 0.2721, 0.4788], ["O", "1a", 0.4618, 0.6891, 0.4229], ["O", "1a", 0.5526, 0.5201, 0.2491], ["O", "1a", 0.5833, 0.541, 0.73], ["O", "1a", 0.5992, 0.037, 0.4123], ["O", "1a", 0.6512, 0.8059, 0.8905], ["O", "1a", 0.6625, 0.2907, 0.0359], ["O", "1a", 0.7385, 0.8165, 0.2726], ["O", "1a", 0.8022, 0.1236, 0.7598], ["O", "1a", 0.8516, 0.6075, 0.0068], ["O", "1a", 0.8912, 0.1374, 0.2045], ["O", "1a", 0.9288, 0.8944, 0.5963], ["O", "1a", 0.9483, 0.4259, 0.3037], ["O", "1a", 0.9786, 0.4147, 0.7592]], "relaxed_in": "r²SCAN+U (U = 2.5 eV on Fe)", "starting_structure": "a calculated one from the Materials Project"}, "ground_state": {"method": "r²SCAN+U", "program": "our DFT code", "energy_above_hull_meV_per_atom": 0, "magnetic_order": "antiferromagnetic"}, "run_times": {"this_property": ["Our DFT code, r²SCAN+U single point with density of states, 2 runs (80 atoms, 3×3×3 k-mesh, 245-point k-mesh for the density of states, spin-polarised): 59 to 74 min each on 16 vCPUs (Intel Xeon).", "Of these, the runs added for the analysis of the shells (methods run: r²SCAN+U) used 16 vCPU-hours.", "Of these, the runs added for the analysis of the band edges (methods run: r²SCAN+U) used 20 vCPU-hours.", "A calculation may also rest on runs that weren't added for it."]}}